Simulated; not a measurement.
{"series": "H2O2* → 2 OH* on Ir(111)", "what_changes": "the layer that covers the face", "about": "These values are gathered from the members' own records, and the series may have further members that aren't given here. A pair of members is compared in the methods that have both. The methods disagree on it if two put it in opposite orders, each by more than any stated margin, and it's otherwise too close to tell if one is within that margin. Signs are counted likewise. A percentage is null where the mean size is within the margin. Agreement between methods doesn't show that they're right.", "quantities": [{"quantity": "the top above the free molecule, in eV", "methods_and_checks": ["Plane-wave PAW DFT. rev-vdW-DF2 made the structures and vibrations, from starts that learned potentials proposed, and r²SCAN+rVV10, optB88-vdW and RPBE are single points on those structures. optB88-vdW is close kin to rev-vdW-DF2, so their agreement shows little. RPBE has no dispersion, so it binds large fragments too weakly, to the slab and to each other. A star marks what is adsorbed. Energies are electronic, with no zero-point energy unless they say so. PET-MAD ran with D3 dispersion. A covered cell keeps its whole layer, and no barrier to getting through that is counted. Against 15 barriers of small molecules on Ru, Rh, Ir and NiAl, derived from measurements (three are those of functionals that match molecular beams, one of them RPBE), the mean absolute error was 0.41 eV (46% of the mean size) in rev-vdW-DF2, 0.50 (55%) in r²SCAN+rVV10, 0.35 (39%) in optB88-vdW and 0.16 (18%) in RPBE. On average rev-vdW-DF2 put the 7 from the gas 0.56 eV (77%) too low, the 5 splittings on the surface 0.29 eV (31%) too low and the 3 recombinations 0.28 eV (22%) too high. In rev-vdW-DF2, 29 differences between them of over 0.2 eV (0.87 on average) were 58% off, and 86% had the right sign. So rev-vdW-DF2 missed our pass mark (0.2 eV and 25%, with differences under 50% off and 85% right in sign). RPBE met it. Trends between faces are barely tested. No measured case had a halogen, a precursor or a large ligand, or was on Mo or a silicide. That check is of clean faces. Among spectators only two values were checked, water's binding among O on Ru and CO's barrier to burning among O on Rh (with 0.44 of a layer, against the measured 0.5), and the mean absolute error was 0.18 eV (20% of the mean size) in rev-vdW-DF2, 0.33 (37%) in r²SCAN+rVV10, 0.18 (21%) in optB88-vdW and 0.27 (30%) in RPBE. These are too few for a pass."], "members": [{"member": "none", "rev-vdW-DF2": -0.59, "r²SCAN+rVV10": -0.73, "optB88-vdW": -0.6, "RPBE": 0.07}, {"member": "(Cp)*, 3 in the cell, or 1.9 a nm² (Cp is cyclopentadienyl, C5H5)", "note": "Its own record lists doubts. ", "rev-vdW-DF2": -0.65, "r²SCAN+rVV10": -0.76, "optB88-vdW": -0.69, "RPBE": 0.03}, {"member": "(EtCp)*, 3 in the cell, or 1.9 a nm² (EtCp is ethylcyclopentadienyl, C7H9)", "note": "Its own record lists doubts.", "rev-vdW-DF2": -0.7, "r²SCAN+rVV10": -0.82, "optB88-vdW": -0.75, "RPBE": 0.23}, {"member": "(MeCp)*, 3 in the cell, or 1.9 a nm² (MeCp is methylcyclopentadienyl, C6H7)", "note": "In DFT a rough band between a minimum of the reactants and one of the products showed no saddle above both, so the top is the highest minimum on it. Its own record lists doubts.", "rev-vdW-DF2": -0.7, "r²SCAN+rVV10": -0.84, "optB88-vdW": -0.73, "RPBE": 0.02}, {"member": "hfac*, 3 in the cell, or 1.9 a nm² (hfac is hexafluoroacetylacetonate, C5HO2F6)", "note": "The saddle's mode hardly changes the reacting O–O distance, so it's mainly another motion, such as a turn, a slide or an approach to the slab. Its own record lists doubts.", "rev-vdW-DF2": -0.88, "r²SCAN+rVV10": -1.23, "optB88-vdW": -0.91, "RPBE": 0.33}, {"member": "Me-amd*, 4 in the cell, or 2.5 a nm² (Me-amd is N,N'-dimethylacetamidinate, C4H9N2)", "note": "Its own record lists doubts.", "rev-vdW-DF2": -0.73, "r²SCAN+rVV10": -0.8, "optB88-vdW": -0.79, "RPBE": -0.06}, {"member": "CH2CHCH2*, 3 in the cell, or 2.9 a nm²", "note": "Its own record lists doubts.", "rev-vdW-DF2": -0.53, "r²SCAN+rVV10": -0.65, "optB88-vdW": -0.52, "RPBE": 0.46}, {"member": "PF3*, 3 in the cell, or 2.9 a nm²", "note": "Its own record lists doubts.", "rev-vdW-DF2": -0.64, "r²SCAN+rVV10": -0.74, "optB88-vdW": -0.7, "RPBE": 0.04}, {"member": "CO*, 8 in the cell, or 7.8 a nm²", "note": "Its own record lists doubts. ", "rev-vdW-DF2": -0.31, "r²SCAN+rVV10": -0.54, "optB88-vdW": -0.35, "RPBE": 0.7}, {"member": "Cl*, 8 in the cell, or 7.8 a nm²", "note": "The saddle's mode hardly changes the reacting O–O distance, so it's mainly another motion, such as a turn, a slide or an approach to the slab. Its own record lists doubts. ", "rev-vdW-DF2": -0.41, "r²SCAN+rVV10": -0.59, "optB88-vdW": -0.51, "RPBE": 0.5}, {"member": "O*, 10 in the cell, or 9.7 a nm²", "note": "Its own record lists doubts. ", "rev-vdW-DF2": -0.16, "r²SCAN+rVV10": -0.35, "optB88-vdW": -0.21, "RPBE": 0.58}], "agreement": {"margin": 0.05, "all methods but RPBE": {"on_each_member's_sign": {"agree": 11, "disagree": 0}, "on_each_pair's_order": {"agree": 42, "disagree": 0, "too_close_to_tell": 13}}, "all methods": {"on_each_member's_sign": {"agree": 1, "disagree": 7, "too_close_to_tell": 3}, "on_each_pair's_order": {"agree": 33, "disagree": 10, "too_close_to_tell": 12}}, "r²SCAN+rVV10 against rev-vdW-DF2": {"on_each_member's_sign": {"agree": 11, "disagree": 0}, "on_each_pair's_order": {"agree": 45, "disagree": 0, "too_close_to_tell": 10}, "mean_difference": -0.159, "mean_absolute_difference_as_percent_of_the_mean_size": 27.8, "mean_absolute_difference_in_changes_between_members_as_percent_of_their_mean_size": 35.1}, "optB88-vdW against rev-vdW-DF2": {"on_each_member's_sign": {"agree": 11, "disagree": 0}, "on_each_pair's_order": {"agree": 45, "disagree": 0, "too_close_to_tell": 10}, "mean_difference": -0.0418, "mean_absolute_difference_as_percent_of_the_mean_size": 7.6, "mean_absolute_difference_in_changes_between_members_as_percent_of_their_mean_size": 13.6}, "RPBE against rev-vdW-DF2": {"on_each_member's_sign": {"agree": 1, "disagree": 7, "too_close_to_tell": 3}, "on_each_pair's_order": {"agree": 35, "disagree": 9, "too_close_to_tell": 11}, "mean_difference": 0.836, "mean_absolute_difference_as_percent_of_the_mean_size": 146.0, "mean_absolute_difference_in_changes_between_members_as_percent_of_their_mean_size": 87.5}}}]}